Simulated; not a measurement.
{"formula": "SrGaAlS4", "space_group": "P4/nbm", "property": "point defect", "of": {"defect": "Ga vacancy"}, "method": {"name": "HSE06 supercell at one k-point, with the atoms held where r²SCAN left them after a search in PBEsol, and corrected for its size", "program": "VASP 6.6.1, with our DFT code for the band gap and the permittivities, and pydefect 0.10.1 for the correction", "known_error": "This sort of defect wasn't checked systematically, but donors' levels deeper than 0.1 eV were 0.3 eV from measured ones on average, and anion vacancies' 0.5 eV; it binds localised holes less deeply than our study in r²SCAN, by up to 2 eV in the widest gaps."}, "notes": ["Charges from +3 to −3 were calculated, in a supercell of 56 atoms whose images lie 11.9 Å apart. There, at one mean-value k-point, away from Γ, VASP relaxed 42 defect structures with PBEsol, and then, with r²SCAN, the best at each charge that the defect held. A relaxation stops, often at its first step in the second functional, once it is predicted to gain under 4 meV more in the first or 8 meV in the second, and that gain is counted. One that runs out of steps may have up to 50 meV left. The size correction (after Kumagai and Oba) uses a static permittivity of 7.9 to 9.5 by axis.", "The remaining notes are on the crystal's structure and ground state.", "The gap in r²SCAN is typically 20 to 30% too narrow, by our tests."], "caution": "Some of these results are doubtful; see the notes after them.", "structure": {"origin_choice": 2, "cell": {"a": 7.487, "c": 5.948}, "sites": [["Sr", "2a", 0.25, 0.25, 0], ["Ga", "2d", 0.75, 0.25, 0.5], ["Al", "2c", 0.75, 0.25, 0], ["S", "8m", 0.0873, 0.9127, 0.2445]], "relaxed_in": "r²SCAN", "starting_structure": "a calculated one, made by putting other elements into a structure from the Materials Project or the Crystallography Open Database and relaxing it with the learned potential PET-OMat"}, "values": {"stable_charges": null, "transition_levels": null}, "ground_state": {"method": "r²SCAN", "program": "our DFT code", "energy_above_hull_meV_per_atom": 21, "magnetic_order": "none"}, "notes_on_the_results": {"notes": ["VASP then ran HSE06 on eight of the defect's structures and on the perfect cell, with the atoms held. Those are the states that were stable in r²SCAN or might become so, and the hybrid hasn't tested any other charge. The valence-band top is the perfect cell's highest level, moved by r²SCAN's step from its k-point to the true top, and the gap of 3.7 eV is HSE06's by our DFT code.", "Its levels in HSE06 aren't settled, since not every run finished soundly.", "Counting from the valence-band top, the study from r²SCAN's energies, in the same gap, has (+3/+1) at 0.49 eV; (+1/−1) at 1.76 eV; (−1/−2) unsettled at 1.98 eV; (−2/−3) at 2.63 eV. That study's energy at a charge of −2 isn't plain r²SCAN's, whose self-interaction tends to spread a carrier. The trapped hole's energy is taken from its orbital, as calculated in the same structure without that carrier.", "These further numbers aren't settled. By HSE06's own states, at +3, +2, +1, 0, −1, −2 and −3, (+3/+1) lies 0.56 eV above the valence-band top, (+1/−1) lies 1.86 eV above the valence-band top, the metastable (−2/−3) lies 1.50 eV below the conduction-band bottom and (−1/−3) lies 1.38 eV below the conduction-band bottom."]}, "run_times": {"this_property": ["Our DFT code, r²SCAN single point (14 atoms, 36 k-points): 10 s on 4 vCPUs (AMD EPYC).", "Our DFT code, HSE06 single point with band energies (14 atoms, 16 k-points, bands at 2 k-points): 41 s on 16 vCPUs (AMD EPYC).", "Our DFT code, r²SCAN single point with band energies (14 atoms, 54 k-points, bands at 4 k-points): 9 s on 4 vCPUs (AMD EPYC).", "Our DFT code, r²SCAN DFPT Γ-point phonons, permittivity and Born charges with their ground state (14 atoms, 36 k-points, further k-points of its own for the field's response): 23 s on 16 vCPUs (AMD EPYC).", "pydefect, finite-size charge corrections, 57 runs: 2 to 4 s each on 4 vCPUs, summing to 2.1 min.", "Its runs, timed or not, include those on the perfect crystal, and the semilocal search for the defect's structures."]}}